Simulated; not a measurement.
{"formula": "K2TiSi6O15", "space_group": "P-1", "property": "elastic stiffness", "method": {"name": "r²SCAN, from the stresses under strains of about 1% with the atoms relaxed, at 0 K", "program": "dft", "known_error": "In our tests of r²SCAN on semiconductors and insulators without moments, the bulk modulus was typically 6% from the measured one (167 crystals), and the shear modulus 4%, mostly too high (57)."}, "notes": ["The constants are the independent ones, in Voigt's notation, with x along a and y in the plane of a and b.", "The first three moduli are a polycrystal's, as Hill's means of Reuss's and Voigt's bounds, and they give the sound speeds and the Debye temperature. The hydrostatic bulk modulus is a single crystal's, in the limit of zero pressure. The minimum conductivity is Cahill's estimate of what vibrations alone would carry in the same solid fully disordered, at high temperature, and isn't the crystal's.", "An elastically stable crystal can still have unstable vibrations.", "The remaining notes are on the crystal's structure and ground state.", "In a wide-gap oxide of Ti, V, Nb, Ta, Mo or W, the gap in r²SCAN is typically 0 to 15% below the measured edge of absorption, by our tests."], "values": {"bulk_modulus_GPa": 71.6, "shear_modulus_GPa": 41.8, "young_modulus_GPa": 105, "poisson_ratio": 0.26, "elastically_stable": true, "elastic_constants_GPa": {"C11": 111, "C12": 65.8, "C13": 31.0, "C22": 155, "C23": 46.6, "C33": 133, "C44": 42.8, "C55": 28.2, "C66": 69.3, "C14": 8.5, "C15": -1.2, "C16": -18.5, "C24": 12.1, "C25": 0.3, "C26": -21.0, "C34": -11.9, "C35": -2.0, "C36": -21.7, "C45": 2.5, "C46": -7.7, "C56": -3.0}, "density_g_per_cm3": 2.78, "hydrostatic_bulk_modulus_GPa": 66.9, "bulk_modulus_bounds_GPa": [66.9, 76.2], "shear_modulus_bounds_GPa": [38.4, 45.1], "universal_anisotropy_index": 1.0, "bulk_over_shear_modulus": 1.71, "young_moduli_along_x_y_z_GPa": [80.8, 107, 107], "linear_compressibilities_along_x_y_z_per_TPa": [6.62, 2.45, 5.88], "longitudinal_sound_speed_km_per_s": 6.76, "transverse_sound_speed_km_per_s": 3.87, "mean_sound_speed_km_per_s": 4.3, "debye_temperature_K": 541, "minimum_lattice_thermal_conductivity_W_per_m_K": 1.4}, "measured": ["Measured: density 2.76 g/cm³ (davanite, measured specific gravity).", "Measured: density 2.76 g/cm³ (davanite)."], "structure": {"cell": {"a": 6.917, "b": 7.28, "c": 7.494, "alpha": 99.28, "beta": 105.72, "gamma": 112.92}, "sites": [["K", "2i", 0.288, 0.7152, 0.8166], ["Ti", "1a", 0, 0, 0], ["Si", "2i", 0.1482, 0.8334, 0.3711], ["Si", "2i", 0.3049, 0.1899, 0.7444], ["Si", "2i", 0.3128, 0.495, 0.3124], ["O", "1h", 0.5, 0.5, 0.5], ["O", "2i", 0.116, 0.2613, 0.6453], ["O", "2i", 0.1152, 0.2685, 0.1906], ["O", "2i", 0.1724, 0.9116, 0.1888], ["O", "2i", 0.2053, 0.6394, 0.3917], ["O", "2i", 0.2644, 0.105, 0.9211], ["O", "2i", 0.3036, 0.0124, 0.5803], ["O", "2i", 0.448, 0.6067, 0.1798]], "relaxed_in": "r²SCAN", "starting_structure": "a measured one from the Crystallography Open Database"}, "ground_state": {"method": "r²SCAN", "program": "dft", "energy_above_hull_meV_per_atom": 0, "magnetic_order": "none"}, "run_times": {"this_property": ["r²SCAN relaxation in a fixed cell for the elastic constants, 13 runs (24 atoms, 72 k-points): from 22 s to 35 s (both of those: 5 steps) on 16 vCPUs (AMD EPYC), summing to 5.7 min."]}}